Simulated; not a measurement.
{"formula": "Fr4CoO3", "space_group": "P-1", "property": "magnetic ground state among collinear orders", "method": {"name": "r²SCAN+U+rVV10 (U = 2.3 eV on Co)", "program": "dft", "known_error": "On oxides and halides with a U in our tests, it told rightly whether a magnet has a net moment or is an antiferromagnet in 158 of 184, missed measured ordered moments by 0.3 μB on average, and gave an order to 10 of 11 that really have none."}, "notes": ["The moments are spins alone, and a site's is that within a sphere whose radius is about 0.4 of its atom's shortest bond.", "A label such as O1 counts that element's sites, in the structure's order.", "The values with spin–orbit coupling rest on a further run, with no atom moved and the spins started along c. All the others leave it out.", "Nearly all the compounds of Fr from which the hull is built are copies of like elements' compounds, so a missing competing phase is likelier than usual.", "In our tests on oxides, the gap in r²SCAN with a U missed measured ones by 0.5 eV on average, and was about as often too wide as too narrow."], "caution": "Some of these results are doubtful; see the notes after them.", "values": {"magnetic_order": "antiferromagnetic", "kind_of_order_is_decided_in_this_method": true, "net_moment_μB_per_formula_unit": 0.0, "site_moments_μB": {"Co": [2.34, -2.34], "O1": [0.11, -0.11], "O2": [0.16, -0.16], "O3": [0.1, -0.1]}, "with_spin_orbit": {"sizes_of_spin_moments_μB": {"Co": 2.34, "O": 0.12}}, "without_it_on_the_same_k_points": {"sizes_of_spin_moments_μB": {"Co": 2.34, "O": 0.12}}, "list_of_orders": [{"order": "the ground state's order (spins opposed in all of the Co–Co pairs at 5.49 Å, all at 6.11 Å, all at 6.15 Å and none at 6.54 Å)", "energy_meV_per_magnetic_atom": -1.1}, {"order": "spins opposed in none of the Co–Co pairs at 5.49 Å, all at 6.11 Å, all at 6.15 Å and all at 6.54 Å", "energy_meV_per_magnetic_atom": -0.7}, {"order": "spins opposed in none of the Co–Co pairs at 5.49 Å, all at 6.11 Å, all at 6.15 Å and none at 6.54 Å", "energy_meV_per_magnetic_atom": -0.6}, {"order": "spins opposed in all of the Co–Co pairs at 5.49 Å, all at 6.11 Å, none at 6.15 Å and all at 6.54 Å", "energy_meV_per_magnetic_atom": -0.5}, {"order": "parallel spins", "energy_meV_per_magnetic_atom": 0}]}, "structure": {"cell": {"a": 7.138, "b": 7.124, "c": 9.855, "alpha": 81.1, "beta": 72.87, "gamma": 65.99}, "sites": [["Fr", "2i", 0.0227, 0.2483, 0.406], ["Fr", "2i", 0.2088, 0.1918, 0.006], ["Fr", "2i", 0.27, 0.6342, 0.1559], ["Fr", "2i", 0.4398, 0.2229, 0.6091], ["Co", "2i", 0.3085, 0.7972, 0.7706], ["O", "2i", 0.1396, 0.0231, 0.6732], ["O", "2i", 0.2611, 0.5637, 0.8405], ["O", "2i", 0.4485, 0.1604, 0.2206]], "relaxed_in": "r²SCAN+U+rVV10 (U = 2.3 eV on Co)", "starting_structure": "a guess, made by putting other elements into another crystal's structure, with its cell estimated from like compounds, by learned potentials and a fit to DFT's volumes"}, "ground_state": {"method": "r²SCAN+U+rVV10", "program": "dft", "energy_above_hull_meV_per_atom": 0}, "notes_on_the_results": {"notes": ["By their coarse meshes of k-points, the list's energies can be several meV off.", "Spins are opposed in all of the Co–Co pairs at 5.49 Å and in all at 6.11 Å. The spins form (−1 1 1) layers 1.8 Å apart, two up and two down.", "This is the lowest state found from 17 collinear starts. The list's distances and energies, per Co, are from rougher runs with fewer k-points, on the structure relaxed from parallel spins. With the full k-points, and relaxed only where that promised a gain, this state lies 1.0 meV per Co below parallel spins. Relaxing this order promised next to no gain, so its structure is the one to which the parallel start relaxed. The list leaves out further states, from −0.3 up.", "The electrons with a U may settle in several states, and this is the lowest that a search found in this cell."]}}